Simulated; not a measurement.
{"compound": "In(C9H16NO2)3", "formula": "C27H48InN3O6", "g_per_mol": 625.5, "ligands_with_charges_guessed_from_their_bond_lengths": {"C9H16NO2": "CCOCCN=C(C)C=C(C)[O-], bound by 1 N and 1 O in the start"}, "crystal": "This packing is hypothetical. The start is the measured structure of Ga(C9H16NO2)3 (at 111 K, O’Donoghue et al., 2018, doi:10.1039/C7NJ04334A; COD 7056889), with its Ga replaced by In. A real crystal of the compound, if there is one, may pack or join in another way, which would probably make it less volatile. As it's used here, it's in P2_1/c and is made of molecules, with 4 C27H48InN3O6 in a primitive cell.", "method": "Plane-wave PAW DFT in VASP 6.6.1, at 520 eV, without spin–orbit coupling. rev-vdW-DF2 relaxed the crystal, with its cell and in its starting symmetry unless a mode at Γ proved clearly unstable, and the free molecule. r²SCAN-D4, r²SCAN+rVV10 and, in all but the dearest crystals, PBE0-D4 are single points on those structures. The compound is taken to stay this crystal and to evaporate whole: melting, other crystal forms, the loss of a ligand and decomposition weren't calculated, so a value doesn't show that it can be sublimed. Each molecule is in a cube that keeps it over 9 Å from its images, with a dipole correction. The crystal's k-mesh is 2×1×1 for its energies, in a primitive cell of 8.7×18.6×20.1 Å, and repeats over at least 10.5 Å for its relaxation. PBE0's exact exchange is cut off at 7 Å in both phases. No larger or smaller molecule was tried in the vapour. Its vibrations weren't calculated, so it has no vapour pressure, and the crystal's stability is untested.", "known_errors": ["In a check against measurements, rev-vdW-DF2 met our marks for enthalpies and temperatures, but missed our mark for changes between like compounds. They're mostly halides, carbonyls, cyclopentadienyls and β-diketonates, with no amide or alkoxide. Some vibrations, single points and gases' shapes were redone after its first scores.", "On 69 measured crystals the enthalpy's mean error was 13% in rev-vdW-DF2, 13% in r²SCAN-D4, 19% in r²SCAN+rVV10 and 11% in PBE0-D4, with biases of +8%, +3%, +17% and +3%. Part of that is the measurements', as two of one compound differ by 13% on average, in the 39 that have several. In rev-vdW-DF2 the change between 92 like pairs was off by 14 kJ/mol (81% of its mean size), with the right sign in 40 of the 53 changes of 10 kJ/mol or more.", "On 29, the kelvins at which a measured pressure is reached were off by 8%, 12%, 8% and 12%, in that order of methods, and the pressures by a mean 1.0, 1.6, 1.0 and 1.7 powers of ten. For the 16 metal-organics, hypothetical packings included, log10 of the calculated pressure over the measured one averaged +1.2, +1.9, +0.1 and +2.4, and 9 M(acac)3's entropies of sublimation were 12 to 20% too high, which r²SCAN+rVV10's high enthalpies offset.", "Hypothetical packings were off by 24% in 25 enthalpies and 15% in 6 temperatures, in rev-vdW-DF2. The worst temperature, ZrBr4's, was off by -44%.", "A second DFT program, our DFT code, repeated 44 early crystals' static energies on the same structures. It differed by a mean 1.5% in r²SCAN+rVV10, but was always lower in rev-vdW-DF2: by 4 to 7% for compounds with carbon, and by up to 18% for halides.", "In small crystals, 680 eV (six tested) or finer grids (five) moved the static energies by 0.6% at most. Another 3 Å on the least vacuum and the mesh's least repeat (eleven) moved them by up to 0.3%, or 2% in SbI3. A larger cell for the vibrations moved six crystals' entropies by up to 1.6%, and their lowest optical modes by up to 7%, but in 39 whose first cell had forces of over 0.04 eV/Å it moved the entropy by up to 6%, and in 17 of those a low mode by 10 to 58%. ", "For a random 30 early molecules of over 35 atoms, a longer search of the gas's shapes, from another seed, gained at most 0.6 kJ/mol (0.3% of the static energy). "], "spin": {"net_unpaired_electrons": "0", "about": "No other spin of the crystal's own molecule was calculated."}, "sublimation": [{"change": "In(C9H16NO2)3, crystal → In(C9H16NO2)3, gas", "static_energy_kJ_per_mol": {"rev-vdW-DF2": 171.7, "r²SCAN-D4": 153.9, "r²SCAN+rVV10": 180.2, "PBE0-D4": 144.0, "range": "36.2 kJ/mol, 22% of their mean size"}, "enthalpy_at_298_K_kJ_per_mol_guessed_as_2RT_less": {"rev-vdW-DF2": 166.8, "r²SCAN-D4": 149.0, "r²SCAN+rVV10": 175.3, "PBE0-D4": 139.1, "range": "36.2 kJ/mol, 23% of their mean size"}}], "parts_of_the_first_static_energy_kJ_per_mol": {"parting_the_rigid_molecules_in_rev-vdW-DF2": 186.1, "their_relaxing_in_the_gas_in_rev-vdW-DF2": -14.4, "the_D4_term_of_r²SCAN-D4": 104.5, "the_D4_term_of_PBE0-D4": 163.5}, "in_rev-vdW-DF2": {"mean_bonds_Å": {"relaxed_crystal": {"In–O": 2.177, "In–N": 2.241}, "gas": {"In–O": 2.178, "In–N": 2.241}}, "crystal": {"density_g_per_cm3": 1.362, "short_contacts_between_molecules_Å": {"C···H": 2.64, "H···H": 2.2, "O···H": 2.55, "In···C": 4.38}, "space_group": "P2_1/c", "hall_symbol": "-P 2ybc", "cell_Å_and_degrees": [18.622, 8.659, 22.362, 90.0, 122.211, 90.0], "fractional_sites": "In 0.2528 0.6547 0.5389; O 0.4342 0.3206 0.5290; O 0.1281 0.7141 0.6916; O 0.2512 0.3325 0.7053; O 0.3167 0.7668 0.6412; O 0.2335 0.8608 0.4763; O 0.1839 0.5475 0.4342; N 0.3819 0.6346 0.5550; N 0.1296 0.7156 0.5276; N 0.2607 0.4147 0.5803; C 0.4617 0.7282 0.6760; C 0.0819 0.8672 0.4216; C 0.1434 0.3174 0.4692; C 0.3978 0.7773 0.6863; C 0.1581 0.9008 0.4260; C 0.1344 0.4299 0.4209; C 0.4548 0.6656 0.6139; C 0.0692 0.7903 0.4716; C 0.2091 0.3007 0.5420; C 0.4206 0.8527 0.7550; C 0.1557 0.9994 0.3695; C 0.0634 0.4154 0.3444; C 0.5379 0.6369 0.6186; C 0.9806 0.7994 0.4581; C 0.2191 0.1411 0.5731; C 0.4956 0.0739 0.5786; C 0.2266 0.8846 0.7910; C 0.1441 0.2898 0.7305; C 0.4158 0.1588 0.5247; C 0.1366 0.8245 0.7427; C 0.2281 0.3687 0.7554; C 0.3606 0.4067 0.4794; C 0.1363 0.7805 0.6371; C 0.3143 0.4329 0.7094; C 0.3789 0.5791 0.4918; C 0.1139 0.6568 0.5809; C 0.3319 0.3870 0.6525; H 0.5263 0.7450 0.7208; H 0.0247 0.9135 0.3753; H 0.0991 0.2207 0.4467; H 0.3995 0.9742 0.7444; H 0.4888 0.8499 0.7952; H 0.3855 0.7964 0.7760; H 0.1923 0.9426 0.3500; H 0.1869 0.1109 0.3929; H 0.0907 0.0215 0.3249; H 0.0222 0.3157 0.3345; H 0.0904 0.4080 0.3109; H 0.0246 0.5213 0.3287; H 0.5423 0.5152 0.6065; H 0.5922 0.6649 0.6715; H 0.5424 0.7079 0.5798; H 0.9384 0.8655 0.4099; H 0.9527 0.6836 0.4519; H 0.9807 0.8552 0.5024; H 0.1651 0.0675 0.5368; H 0.2254 0.1457 0.6248; H 0.2762 0.0836 0.5803; H 0.4827 0.9492 0.5748; H 0.5166 0.1114 0.6326; H 0.5474 0.0949 0.5696; H 0.2488 0.9522 0.7622; H 0.2710 0.7877 0.8178; H 0.2287 0.9592 0.8319; H 0.0934 0.3429 0.6811; H 0.1269 0.2997 0.7703; H 0.1482 0.1664 0.7209; H 0.3638 0.1392 0.5343; H 0.3924 0.1167 0.4704; H 0.1152 0.7647 0.7741; H 0.0920 0.9219 0.7149; H 0.2217 0.4953 0.7575; H 0.2786 0.3281 0.8088; H 0.3068 0.3751 0.4847; H 0.3424 0.3779 0.4246; H 0.2016 0.8219 0.6575; H 0.0925 0.8805 0.6134; H 0.3742 0.4244 0.7620; H 0.2923 0.5542 0.7019; H 0.4371 0.6061 0.4924; H 0.3260 0.6397 0.4461; H 0.1546 0.5550 0.6066; H 0.0476 0.6190 0.5582; H 0.3859 0.4577 0.6611; H 0.3526 0.2651 0.6603"}, "gas": {"In(C9H16NO2)3": {"search": "The learned potential OrbMol-v2 relaxed 72 shaken starts, with any groups turned, and no other isomer tried. DFT relaxed the shape that it has in the crystal's start, and the potential's lowest. The second ended lower, by 5.0 kJ/mol.", "ligand_atoms_at_bonding_distance": "In has 3 N and 3 O", "dipole_D": 3.16, "structure_Å": "In -0.371 -0.178 0.514; O -3.579 2.313 -1.179; O 3.984 -1.583 1.199; O 2.167 1.376 -2.963; O 1.097 1.298 1.126; O -0.693 -1.005 2.493; O -1.838 -1.676 -0.142; N -1.922 1.358 0.988; N 1.234 -1.711 0.320; N -0.327 0.376 -1.679; C -0.387 3.087 1.738; C 0.253 -3.159 2.002; C -1.028 -1.830 -2.394; C 0.858 2.484 1.596; C -0.534 -2.266 2.734; C -1.653 -2.324 -1.245; C -1.689 2.566 1.465; C 1.138 -2.890 0.920; C -0.558 -0.506 -2.639; C 2.100 3.243 2.003; C -1.280 -2.768 3.947; C -2.222 -3.723 -1.256; C -2.836 3.507 1.777; C 2.001 -4.055 0.474; C -0.379 -0.137 -4.098; C -3.514 3.871 -2.985; C 3.950 -2.139 3.522; C 4.239 0.696 -3.934; C -3.754 2.429 -2.588; C 3.597 -1.087 2.492; C 3.573 1.620 -2.935; C -3.665 0.961 -0.727; C 3.512 -0.783 0.114; C 1.468 2.107 -1.954; C -3.291 0.902 0.749; C 2.326 -1.445 -0.607; C -0.017 1.769 -2.002; H -0.370 4.098 2.144; H 0.252 -4.188 2.360; H -1.023 -2.498 -3.255; H 2.647 2.661 2.763; H 1.876 4.240 2.402; H 2.770 3.344 1.134; H -2.362 -2.636 3.785; H -1.008 -2.154 4.820; H -1.074 -3.824 4.166; H -2.091 -4.231 -2.219; H -3.294 -3.682 -1.006; H -1.732 -4.308 -0.461; H -3.485 3.633 0.899; H -2.453 4.488 2.083; H -3.454 3.114 2.601; H 1.740 -4.960 1.036; H 1.855 -4.261 -0.599; H 3.067 -3.836 0.632; H -0.422 -1.036 -4.724; H 0.572 0.386 -4.268; H -1.196 0.530 -4.427; H -3.645 3.997 -4.070; H -2.492 4.179 -2.718; H -4.222 4.537 -2.470; H 5.023 -2.382 3.482; H 3.374 -3.060 3.346; H 3.712 -1.772 4.532; H 5.326 0.863 -3.944; H 3.851 0.875 -4.947; H 4.050 -0.356 -3.672; H -3.041 1.752 -3.105; H -4.777 2.103 -2.870; H 2.515 -0.867 2.505; H 4.136 -0.138 2.693; H 3.961 1.441 -1.911; H 3.772 2.684 -3.182; H -2.983 0.324 -1.319; H -4.698 0.574 -0.857; H 4.343 -0.667 -0.606; H 3.212 0.215 0.478; H 1.589 3.199 -2.120; H 1.883 1.860 -0.960; H -4.024 1.474 1.338; H -3.364 -0.153 1.059; H 1.978 -0.754 -1.394; H 2.672 -2.361 -1.113; H -0.519 2.407 -1.252; H -0.422 2.057 -2.987"}}}, "run_times": ["r²SCAN single point on a molecule, to choose its spin, in VASP (85 atoms): 72 s on 32 vCPUs (Intel Xeon).", "rev-vdW-DF2 relaxation of a crystal and its cell in VASP (340 atoms): 4,754 s on 32 vCPUs (AMD EPYC).", "single points on a crystal, up to r²SCAN+rVV10, in VASP (340 atoms): 1,552 s on 32 vCPUs (Intel Xeon).", "single points on a crystal, up to PBE0, in VASP (340 atoms): 12,779 s on 32 vCPUs (Intel Xeon).", "rev-vdW-DF2 single point on a molecule in its crystal's shape, in VASP (85 atoms): 311 s on 32 vCPUs (AMD EPYC).", "a search of a molecule's shapes, with the learned potential OrbMol-v2 (85 atoms): 749 s on 8 vCPUs (AMD EPYC).", "rev-vdW-DF2 relaxation of a molecule in VASP, 2 runs (85 atoms): 897 to 1,748 s each on 32 vCPUs (AMD EPYC, Intel Xeon).", "single points on a molecule, up to r²SCAN+rVV10, in VASP (85 atoms): 702 s on 32 vCPUs (Intel Xeon).", "single points on a molecule, up to PBE0, in VASP (85 atoms): 1,866 s on 32 vCPUs (Intel Xeon)."]}